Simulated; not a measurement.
{"formula": "Mg2RhIrO6", "space_group": "R3", "property": "phonon spectrum", "method": {"name": "harmonic phonons by finite displacements in r²SCAN", "program": "The DFT code for the forces and phonopy 4.13 for the dynamical matrices, with our own scripts for the force constants, their interpolation and the sums", "known_error": "In our tests on crystals that r²SCAN makes magnetic metals, the highest optical frequency at Γ, without any longitudinal shift, was typically 4% from the measured one and at worst 19% (12 crystals), but it gave a stable ferromagnet (hcp Co) a large imaginary mode in two programs. Those tests had phonopy's usual interpolation, and not this one, which hasn't been tested against measurement. It's least sure for the softest sound waves, which it can make too stiff or too soft, and so for the displacements, above all in layers, chains or molecules."}, "notes": ["The force constants are from frozen waves at 4 distinct wavevectors, on a superlattice that is at least 10 Å across.", "The electrons are smeared by 0.15 eV, which weakens any anomaly that comes from the Fermi surface.", "The sums over the modes are given whether or not the crystal survives to each temperature, and leave out anharmonicity, thermal expansion, the electrons' part and the spins' part.", "The k-points can move a metal's low modes far: in our tests a denser mesh raised one by half in one metal, and made a large imaginary one real in another.", "The spectrum is that of this magnetic state, and weak moments that the real metal lacks could hide an instability.", "An instability that the Fermi surface causes between the calculated wavevectors could be missed, as could a weak one to a uniform strain.", "The Debye temperature is that of a Debye spectrum with the same mean frequency, and can lie far from the usual one, which rests on the sound waves.", "Wavevectors q are in the reciprocal axes of the conventional cell.", "The values leave out spin–orbit coupling.", "The remaining notes are on the crystal's structure and ground state.", "Without a U, r²SCAN can turn an insulating oxide or halide with moments into a metal.", "The magnetic orders were compared without spin–orbit coupling, which is strong on Ir, and can change which is lowest.", "r²SCAN can give a metal moments that are too large, or that the real one lacks, and can choose the wrong order."], "caution": "Some of these results are doubtful; see the notes after them.", "structure": {"cell": {"a": 5.107, "c": 13.732}, "sites": [["Mg", "3a", 0, 0, 0], ["Mg", "3a", 0, 0, 0.4987], ["Rh", "3a", 0, 0, 0.2007], ["Ir", "3a", 0, 0, 0.7003], ["O", "9b", 0.0314, 0.3464, 0.7744], ["O", "9b", 0.0361, 0.679, 0.2759]], "relaxed_in": "r²SCAN", "starting_structure": "a calculated one from the Alexandria database"}, "values": {"has_imaginary_modes": false, "highest_frequency_cm-1": 634, "optical_frequencies_at_gamma_cm-1": [197, 229, 229, 252, 252, 280, 281, 281, 318, 318, 347, 357, 370, 370, 401, 502, 509, 509, 540, 540, 558, 585, 585, 589, 624, 631, 631], "frequencies_at_zone_boundary_cm-1": {"q = (0, 1/2, 1)": [111, 122, 153, 172, 194, 208, 223, 243, 257, 262, 286, 309, 333, 347, 351, 358, 394, 399, 500, 515, 520, 544, 554, 568, 584, 592, 596, 615, 622, 631], "q = (1/2, 0, 1/2)": [121, 124, 150, 153, 154, 192, 235, 238, 285, 288, 302, 312, 328, 336, 342, 351, 372, 382, 498, 516, 523, 536, 552, 560, 576, 592, 600, 608, 622, 632], "q = (0, 0, 3/2)": [123, 123, 150, 150, 160, 202, 247, 247, 264, 264, 270, 290, 348, 348, 355, 355, 369, 389, 504, 511, 511, 536, 536, 550, 580, 594, 594, 613, 625, 625]}, "dispersion_cm-1": {"(ζ, 0, 0)": {"ζ = 0": [0, 0, 0, 197, 229, 229, 252, 252, 280, 281, 281, 318, 318, 347, 357, 370, 370, 401, 502, 509, 509, 540, 540, 558, 585, 585, 589, 624, 631, 631], "ζ = 3/4*": [98, 107, 149, 177, 181, 191, 236, 252, 266, 277, 286, 310, 319, 340, 360, 364, 369, 394, 500, 517, 521, 533, 545, 558, 582, 590, 602, 609, 617, 633], "ζ = 3/2": [111, 122, 153, 172, 194, 208, 223, 243, 257, 262, 286, 309, 333, 347, 351, 358, 394, 399, 500, 515, 520, 544, 554, 568, 584, 592, 596, 615, 622, 631]}, "(ζ, ζ, 0)": {"ζ = 0": [0, 0, 0, 197, 229, 229, 252, 252, 280, 281, 281, 318, 318, 347, 357, 370, 370, 401, 502, 509, 509, 540, 540, 558, 585, 585, 589, 624, 631, 631], "ζ = 1/3*": [122, 128, 143, 157, 178, 195, 222, 245, 256, 293, 304, 314, 330, 343, 349, 355, 373, 390, 501, 515, 522, 543, 554, 562, 580, 592, 603, 612, 617, 630], "ζ = 1/2": [111, 122, 153, 172, 194, 208, 223, 243, 257, 262, 286, 309, 333, 347, 351, 358, 394, 399, 500, 515, 520, 544, 554, 568, 584, 592, 596, 615, 622, 631]}, "(0, 0, ζ)": {"ζ = 0": [0, 0, 0, 197, 229, 229, 252, 252, 280, 281, 281, 318, 318, 347, 357, 370, 370, 401, 502, 509, 509, 540, 540, 558, 585, 585, 589, 624, 631, 631], "ζ = 3/4*": [67, 69, 109, 196, 198, 198, 246, 250, 271, 275, 277, 329, 330, 335, 356, 362, 368, 400, 507, 507, 513, 533, 544, 551, 581, 585, 602, 617, 618, 633], "ζ = 3/2": [123, 123, 150, 150, 160, 202, 247, 247, 264, 264, 270, 290, 348, 348, 355, 355, 369, 389, 504, 511, 511, 536, 536, 550, 580, 594, 594, 613, 625, 625]}}, "density_of_states": {"bin_width_cm-1": 40, "percent_of_modes": [0, 1, 4, 6, 8, 4, 8, 8, 11, 9, 0, 0, 7, 11, 10, 12]}, "mean_frequency_cm-1": 383, "mean_frequency_by_element_cm-1": {"Mg": 325, "Rh": 240, "Ir": 192, "O": 458}, "debye_temperature_of_the_mean_frequency_K": 735, "widest_gap_cm-1": 94, "branch_groups": [{"branches": 18, "range_cm-1": [0, 402], "kinetic_energy_percent": {"O": 40, "Mg": 29, "Ir": 16, "Rh": 16}}, {"branches": 6, "range_cm-1": [496, 568], "kinetic_energy_percent": {"O": 87, "Mg": 10}}, {"branches": 6, "range_cm-1": [576, 634], "kinetic_energy_percent": {"O": 94}}], "zero_point_energy_meV_per_atom": 71.3, "vibrational_free_energy_meV_per_atom": {"50 K": 71, "100 K": 70, "200 K": 64, "298 K": 50, "600 K": -26, "1000 K": -182}, "vibrational_entropy_J_per_K_mol_atoms": {"50 K": 0.6, "100 K": 3.0, "200 K": 9.8, "298 K": 16.4, "600 K": 31.1, "1000 K": 43.2}, "isochoric_heat_capacity_J_per_K_mol_atoms": {"50 K": 1.6, "100 K": 6.0, "200 K": 14.0, "298 K": 18.5, "600 K": 23.0, "1000 K": 24.2}, "isochoric_specific_heat_at_298_K_J_per_g_K": 0.421, "mean_on_site_force_constant_N_per_m": {"Mg": 168, "Rh": 432, "Ir": 603, "O": 219}, "rms_displacement_along_one_axis_at_298_K_Å": {"Mg": 0.072, "Rh": 0.051, "Ir": 0.05, "O": 0.072}, "rms_displacement_along_one_axis_at_0_K_Å": {"Mg": 0.05, "Rh": 0.029, "Ir": 0.025, "O": 0.053}, "rms_displacement_by_axis_at_298_K_Å": {"Mg": {"c": 0.075, "perpendicular to c": 0.071}, "Rh": {"c": 0.052, "perpendicular to c": 0.051}, "Ir": {"c": 0.05, "perpendicular to c": 0.049}, "O": {"c": 0.077, "perpendicular to c": 0.069}}}, "ground_state": {"method": "r²SCAN", "program": "dft", "energy_above_hull_meV_per_atom": 90, "magnetic_order": "ferromagnetic"}, "notes_on_the_results": {"notes": ["For the interpolation, each force constant is shared among its pair's periodic images, with weights that fall as the seventh power of their distance, and the shares are then adjusted to meet Born and Huang's conditions of rotational invariance and zero stress. That leaves the modes at the superlattice's own wavevectors as they were calculated.", "The zone's boundary is listed only where a wave doubles the cell. The softest mode there has 56% of its kinetic energy on Ir, 19% on Rh and 16% on O.", "It's calculated as a metal, without LO–TO splitting, so if the real crystal has a gap, the top of each band of modes may be too low.", "The forces are those of its calculated ferromagnetic order at 0 K.", "The dispersion's lines are in the reciprocal axes of the conventional cell, and run from Γ up to the wave that doubles the primitive cell. A point with * is interpolated, which is least sure for the lowest branches, and can make a real mode imaginary, or an imaginary one real.", "The remaining notes are on the crystal's structure and ground state.", "The Rh and Ir ions lie on a symmetry axis and, by a rough count from the net moment, may have their d level partly filled, and no run started from a Jahn–Teller distortion that alternates from ion to ion. So r²SCAN could have missed a gap that needs such a distortion, or an order of the orbitals or charges.", "Spin–orbit coupling takes the ground state's density of states at the Fermi level from 0.29 to 0.16 per eV per atom."]}, "run_times": {"this_property": ["r²SCAN single point, 93 runs (spin-polarised): from 17 s (10 atoms, 784 k-points) to 2.3 min (20 atoms, 392 k-points) on 16 vCPUs, summing to 88 min.", "phonopy, phonon spectrum and thermal properties from given force constants (10 atoms): 1 s on 4 vCPUs (AMD EPYC).", "phonopy, phonon spectrum and thermal properties from given force constants (10 atoms): 4 s on 1 vCPU (Intel Xeon).", "phonopy, phonon density of states from given force constants (10 atoms): 2 s on 1 vCPU (Intel Xeon).", "phonopy, phonon dispersion from given force constants (10 atoms): 1 s on 1 vCPU (Intel Xeon).", "Together these used 23 vCPU-hours."]}}